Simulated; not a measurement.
{"formula": "NiRuRhPt", "space_group": "I-4m2", "property": "orbital make-up of the electronic states", "method": {"name": "r²SCAN, with Löwdin's projections of the states", "program": "our DFT code", "known_error": "In our tests on 61 crystals, our DFT code and VASP agreed within 0.05 eV on a centre and 1 point on a share nine times in ten, but another choice of orbitals often changes a share by 10 to 60% of itself, and typically moves a centre by 0.1 eV, or by 0.3 for an early metal's d and 0.7 for a metal's p."}, "notes": ["Our DFT code projects the states on free atoms' orbitals, made orthogonal by Löwdin's method, and our own script averages over energy, so counts and shares are approximate.", "A shell's centre is the mean energy of the middle 80% of its filled states, over all its element's atoms, and its marks are the means around their 10% and 90% points. Its count includes its share of the bonds, so a formally empty shell has one too.", "Energies are from the Fermi level, and states are counted down to −12 eV. A shell may have gaps between its marks, so its centre is a mean and needn't be a level. Weight in a distant band can pull a mark far out, and the centre too.", "Densities of states are of both spins, and are converged to about 5%, except beside narrow peaks and in dips. Those at the Fermi level are averaged over about 0.1 eV, so beside a steep edge they take in its tail.", "The rest of the states lies in shells that aren't named, such as most elements' outer s, or in no orbital, as between the atoms. Most metals' empty p shells aren't projected on, so their neighbours' counts and shares take in part of that weight.", "These states are calculated without spin–orbit coupling, which would split Pt 5d."], "caution": "The crystal's structure or ground state is in some doubt; see the notes after the results.", "structure": {"cell": {"a": 3.745, "c": 7.573}, "sites": [["Ni", "2a", 0, 0, 0], ["Ru", "2b", 0, 0, 0.5], ["Rh", "2c", 0, 0.5, 0.25], ["Pt", "2d", 0, 0.5, 0.75]], "relaxed_in": "r²SCAN", "starting_structure": "a calculated one from the Alexandria database"}, "values": {"filled_shells": {"Ni 3d": {"electrons_per_atom": 8.7, "centre_eV": -1.89, "lower_mark_eV": -4.1, "upper_mark_eV": -0.5}, "Ru 4d": {"electrons_per_atom": 7.2, "centre_eV": -2.98, "lower_mark_eV": -5.8, "upper_mark_eV": -0.5}, "Rh 4d": {"electrons_per_atom": 8.2, "centre_eV": -3.15, "lower_mark_eV": -5.9, "upper_mark_eV": -0.7}, "Pt 5d": {"electrons_per_atom": 8.8, "centre_eV": -4.21, "lower_mark_eV": -6.1, "upper_mark_eV": -1.2}}, "states_at_the_fermi_level_per_eV_per_atom": 0.95, "mean_states_per_eV_per_atom_in_ranges_from_the_fermi_level": {"−1.5 to 0 eV": 1.43, "−0.3 to 0 eV": 1.09, "0 to 0.3 eV": 0.94, "0 to 1.5 eV": 0.94}, "shares_at_the_fermi_level_percent": {"Ru 4d": 31, "Ni 3d": 28, "Rh 4d": 22, "Pt 5d": 14, "the rest": 5}, "states_at_the_fermi_level_per_eV_per_atom_of_its_element": {"Ni 3d": 1.07, "Ru 4d": 1.17, "Rh 4d": 0.84, "Pt 5d": 0.53}}, "ground_state": {"method": "r²SCAN", "program": "our DFT code", "energy_above_hull_meV_per_atom": 72, "magnetic_order": "antiferromagnetic"}, "notes_on_the_results": {"notes": ["Within 1.5 eV of the Fermi level the density of states, per eV and atom and averaged over about 0.1 eV, is highest (1.71) at −0.60 eV. Within 1.5 eV of the Fermi level it is lowest (0.31) at the upper end of that range.", "The remaining notes are on the crystal's structure and ground state.", "Only some starts reach its moments, and DFT often gives such a metal moments that the real one lacks, so this one's may not be real."]}, "run_times": {"this_property": ["Our DFT code, r²SCAN single point with density of states (8 atoms, 11×11×11 k-mesh, 20×20×20 k-mesh for the density of states, spin-polarised): 8.9 min on 16 vCPUs (AMD EPYC)."]}}